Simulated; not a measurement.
{"series": "Zn on Si in 4H-SiC", "what_changes": "the dopant's concentration, and with it the shape of its ordered array", "about": "These values are gathered from the members' own records, and the series may have further members that aren't given here. A pair of members is compared in the methods that have both. The methods disagree on it if two put it in opposite orders, each by more than any stated margin, and it's otherwise too close to tell if one is within that margin. Signs are counted likewise. A percentage is null where the mean size is within the margin. Agreement between methods doesn't show that they're right.", "quantities": [{"quantity": "free electrons for each dopant, with holes negative", "methods_and_checks": ["Plane-wave PAW calculations in VASP 6.6.1 (our patched build) of ordered supercells with the undoped lattice, on r²SCAN's structures (with rVV10 in a layered host), with no spin–orbit coupling. Our own script unfolds their bands onto the host's."], "members": [{"member": "1.56% of the Si sites (7.6×10²⁰ cm⁻³)", "note": "It takes the site Si 2b, beside 4 C (hexagonal). Another site or form lies close, and the other methods might prefer it. In HSE06, r²SCAN, TASK and LAK it has a moment. In HSE06, r²SCAN, TASK and LAK a band edge isn't well defined.", "HSE06": 0.0, "r²SCAN": 0.0, "TASK": 0.0, "LAK": 0.0}, {"member": "2.78% of the Si sites (1.3×10²¹ cm⁻³)", "note": "It takes the site Si 2b, beside 4 C (hexagonal). Another site or form lies close, and the other methods might prefer it. In HSE06, r²SCAN, TASK and LAK it has a moment. In TASK its carriers are neither clearly free nor clearly bound. In HSE06, r²SCAN, TASK and LAK a band edge isn't well defined.", "HSE06": 0.0, "r²SCAN": 0.0, "LAK": 0.0}, {"member": "6.25% of the Si sites (3.0×10²¹ cm⁻³)", "note": "It takes the site Si 2b, beside 4 C (hexagonal). Another site or form lies close, and the other methods might prefer it. In HSE06, r²SCAN, TASK and LAK its carriers are neither clearly free nor clearly bound. In HSE06, r²SCAN, TASK and LAK a band edge isn't well defined."}], "agreement": {"margin": 0.15, "all methods": {"on_each_member's_sign": {"agree": 0, "disagree": 0, "too_close_to_tell": 2}, "on_each_pair's_order": {"agree": 0, "disagree": 0, "too_close_to_tell": 1}}, "r²SCAN against HSE06": {"on_each_member's_sign": {"agree": 0, "disagree": 0, "too_close_to_tell": 2}, "on_each_pair's_order": {"agree": 0, "disagree": 0, "too_close_to_tell": 1}, "mean_difference": 0.0, "mean_absolute_difference_as_percent_of_the_mean_size": null, "mean_absolute_difference_in_changes_between_members_as_percent_of_their_mean_size": null}, "LAK against HSE06": {"on_each_member's_sign": {"agree": 0, "disagree": 0, "too_close_to_tell": 2}, "on_each_pair's_order": {"agree": 0, "disagree": 0, "too_close_to_tell": 1}, "mean_difference": 0.0, "mean_absolute_difference_as_percent_of_the_mean_size": null, "mean_absolute_difference_in_changes_between_members_as_percent_of_their_mean_size": null}}}, {"quantity": "the lattice's mean linear strain over the dopants' density, in Å³", "methods_and_checks": ["r²SCAN in VASP 6.6.1 (our patched build): the stress of an ordered supercell, relaxed at the undoped lattice, over the host's stiffness. Against measured lattices, for 17 dopants in Si, Ge, diamond, GaAs, GaSb and two oxides, the median error in the strain over the dopants' density was 0.25 Å³, or 9%, with every sign right, which passed our check. In those oxides, Nb's in SrTiO₃ was 1% too large, and Sn's in In₂O₃ 37% too small. It has no layered host."], "members": [{"member": "1.56% of the Si sites (7.6×10²⁰ cm⁻³)", "note": "It takes the site Si 2b, beside 4 C (hexagonal). Another site or form lies close, and the other methods might prefer it. In HSE06, r²SCAN, TASK and LAK it has a moment. In HSE06, r²SCAN, TASK and LAK a band edge isn't well defined.", "r²SCAN": 1.58}, {"member": "2.78% of the Si sites (1.3×10²¹ cm⁻³)", "note": "It takes the site Si 2b, beside 4 C (hexagonal). Another site or form lies close, and the other methods might prefer it. In HSE06, r²SCAN, TASK and LAK it has a moment. In TASK its carriers are neither clearly free nor clearly bound. In HSE06, r²SCAN, TASK and LAK a band edge isn't well defined.", "r²SCAN": 1.56}, {"member": "6.25% of the Si sites (3.0×10²¹ cm⁻³)", "note": "It takes the site Si 2b, beside 4 C (hexagonal). Another site or form lies close, and the other methods might prefer it. In HSE06, r²SCAN, TASK and LAK its carriers are neither clearly free nor clearly bound. In HSE06, r²SCAN, TASK and LAK a band edge isn't well defined.", "r²SCAN": 1.43}]}]}